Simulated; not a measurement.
{"formula": "K3TaTe3S", "space_group": "R3m", "property": "spin–orbit splittings at the band edges", "method": {"name": "r²SCAN with spin–orbit coupling", "program": "dft", "known_error": "In our tests on 11 semiconductors with no atom heavier than tellurium, r²SCAN's split-off energies were typically 5% under the measured ones (in Carrier and Wei, arXiv:cond-mat/0403409), while its gaps are usually too narrow, and its spin splittings have had only one test against measurement (Sakano et al., arXiv:1205.3005)."}, "notes": ["The bands, and so the gap, were made self-consistent with spin–orbit coupling, with no atom moved.", "Coordinates of k are in the reciprocal axes of the conventional cell.", "The remaining notes are on the crystal's structure and ground state.", "The gap in r²SCAN+rVV10 is typically 20 to 30% too narrow, by our tests."], "values": {"r²SCAN_gap_without_the_coupling_eV": 1.58, "r²SCAN_gap_with_the_coupling_eV": 1.49, "valence_top_at": "zone-boundary point k = (0, 1, 0.5)", "conduction_bottom_at": "zone-boundary point k = (0, 1, 0.5)", "valence_spin_splitting_meV": 0, "valence_spin_splitting_coefficient_α_eV_Å": "under 0.05", "conduction_spin_splitting_meV": 0, "conduction_spin_splitting_coefficient_α_eV_Å": "under 0.05"}, "structure": {"cell": {"a": 11.903, "c": 7.037}, "sites": [["K", "9b", 0.1499, 0.8501, 0], ["Ta", "3a", 0, 0, 0.6231], ["Te", "9b", 0.1216, 0.8784, 0.5058], ["S", "3a", 0, 0, 0.9401]], "relaxed_in": "r²SCAN+rVV10", "starting_structure": "a guess, made by putting other elements into another crystal's structure, and relaxing or resizing it with learned potentials"}, "ground_state": {"method": "r²SCAN+rVV10", "program": "dft", "energy_above_hull_meV_per_atom": 18, "magnetic_order": "none"}, "notes_on_the_results": {"notes": ["Without the coupling, neither edge is a threefold level that lies clear of the other bands, so no split-off energy is given.", "Spins at the valence edge: the band's two branches lie within 1 meV of each other. Near the zone-boundary point k = (0, 1, 0.5) they have no splitting that is linear in k, or one with a coefficient under 0.05 eV Å.", "Spins at the conduction edge: the band's two branches lie within 1 meV of each other. Near the zone-boundary point k = (0, 1, 0.5) they have no splitting that is linear in k, or one with a coefficient under 0.05 eV Å. The fit gives about 0.025, which is too small to be resolved here."]}, "run_times": {"this_property": ["r²SCAN single point, 2 runs (8 atoms): 12 s (32 k-points) and 23 s (175 k-points) on 4 vCPUs (Intel Xeon).", "r²SCAN single point with band energies, 2 runs (8 atoms, 32 k-points): 13 s (bands at 3 k-points) and 25 s (bands at 33 k-points) on 4 vCPUs (Intel Xeon).", "r²SCAN+SOC single point with band energies (8 atoms, 32 k-points, with a search for the band edges over many further k-points): 16 s on 16 vCPUs (AMD EPYC).", "Together these used 9.1 vCPU-minutes."]}}